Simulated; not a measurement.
{"formula": "Sr2PdZrO6", "space_group": "P2_1/c", "property": "elastic stiffness", "method": {"name": "r²SCAN, from the stresses under strains of about 1% with the atoms relaxed, at 0 K", "program": "dft", "known_error": "In our tests of r²SCAN on semiconductors and insulators without moments, the bulk modulus was typically 6% from the measured one (167 crystals), and the shear modulus 4%, mostly too high (57)."}, "notes": ["The constants are the independent ones, in Voigt's notation, with x along a and y in the plane of a and b.", "The first three moduli are a polycrystal's, as Hill's means of Reuss's and Voigt's bounds, and they give the sound speeds and the Debye temperature. The hydrostatic bulk modulus is a single crystal's, in the limit of zero pressure. The minimum conductivity is Cahill's estimate of what vibrations alone would carry in the same solid fully disordered, at high temperature, and isn't the crystal's.", "An elastically stable crystal can still have unstable vibrations.", "The remaining notes are on the crystal's structure and ground state.", "In our tests on compounds of Rh, Ir, Pd, Pt or Au with oxygen or a halogen, the gap in r²SCAN was typically 30 to 50% narrower than HSE06's, which may itself be too wide."], "values": {"bulk_modulus_GPa": 170, "shear_modulus_GPa": 82.7, "young_modulus_GPa": 213, "poisson_ratio": 0.29, "elastically_stable": true, "elastic_constants_GPa": {"C11": 273, "C12": 138, "C13": 111, "C22": 274, "C23": 83.9, "C33": 315, "C44": 72.8, "C55": 73.8, "C66": 99.1, "C15": -5.5, "C25": -3.5, "C35": 8.7, "C46": -3.5}, "density_g_per_cm3": 6.02, "hydrostatic_bulk_modulus_GPa": 170, "bulk_modulus_bounds_GPa": [170, 170], "shear_modulus_bounds_GPa": [80.9, 84.4], "universal_anisotropy_index": 0.22, "bulk_over_shear_modulus": 2.05, "young_moduli_along_x_y_z_GPa": [187, 201, 264], "linear_compressibilities_along_x_y_z_per_TPa": [1.76, 2.16, 1.98], "longitudinal_sound_speed_km_per_s": 6.82, "transverse_sound_speed_km_per_s": 3.71, "mean_sound_speed_km_per_s": 4.13, "debye_temperature_K": 524, "minimum_lattice_thermal_conductivity_W_per_m_K": 1.4}, "structure": {"cell": {"a": 5.691, "b": 5.667, "c": 9.826, "beta": 125.28}, "sites": [["Sr", "4e", 0.2454, 0.0191, 0.7489], ["Pd", "2a", 0, 0, 0], ["Zr", "2d", 0.5, 0, 0.5], ["O", "4e", 0.1907, 0.2287, 0.4712], ["O", "4e", 0.2407, 0.7202, 0.4704], ["O", "4e", 0.3012, 0.0067, 0.2453]], "relaxed_in": "r²SCAN", "starting_structure": "a calculated one from the Alexandria database"}, "ground_state": {"method": "r²SCAN", "program": "dft", "energy_above_hull_meV_per_atom": 0, "magnetic_order": "none"}, "run_times": {"this_property": ["r²SCAN relaxation in a fixed cell for the elastic constants, 9 runs (20 atoms, 72 k-points): from 11 s (4 steps) to 26 s (5 steps) on 16 vCPUs (AMD EPYC), summing to 2.5 min."]}}